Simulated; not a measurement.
{"formula": "Ti5MnCo4", "space_group": "P4/mmm", "property": "magnetic ground state among collinear orders", "method": {"name": "r²SCAN", "program": "dft", "known_error": "On metals of V to Ni other than oxides and halides in our tests, it told rightly whether a magnet has a net moment or is an antiferromagnet in 82 of 96, made strong magnets' net moments 14% too large on average, and gave moments to 13 of 22 that have no magnetic order. Its competing phases and elements may have used any of our builds. Put on one zero, their energies agreed within 0.13 meV per atom in nine of ten, but about one magnetic run in fifty ended in another state."}, "notes": ["The moments are spins alone, and a site's is that within a sphere whose radius is about 0.4 of its atom's shortest bond.", "A label such as Ti1 counts that element's sites, in the structure's order.", "The polarisation is averaged over about 0.1 eV.", "Moments that are too large can reverse the polarisation's sign, as they do in iron.", "In our tests r²SCAN made most magnetic metals' net moments too large, a few by over half. A weak moment can be several times too large, and even a large one may not be real."], "caution": "Some of these results are doubtful; see the notes after them.", "values": {"magnetic_order": "ferromagnetic", "kind_of_order_is_decided_in_this_method": false, "net_moment_μB_per_formula_unit": 2.89, "magnetisation_T": 0.25, "site_moments_μB": {"Ti1": -0.3, "Ti2": -0.32, "Ti3": -0.17, "Mn": 0.05, "Co1": 1.41, "Co2": 1.23}, "spin_polarisation_at_fermi_level_percent": 56, "list_of_orders": [{"order": "parallel spins", "energy_meV_per_magnetic_atom": 0}, {"order": "spins opposed in none of the Co1–Co2 pairs at 2.96 Å, none of the Co1–Co1 pairs at 2.98 Å, none at 3.00 Å and all of the Co2–Co2 pairs at 5.98 Å", "energy_meV_per_magnetic_atom": 3.5}, {"order": "spins opposed in none of the Co1–Co2 pairs at 2.96 Å, none of the Co1–Co1 pairs at 2.98 Å, all at 3.00 Å and none of the Co2–Co2 pairs at 5.98 Å", "energy_meV_per_magnetic_atom": 29}, {"order": "spins opposed in all of the Co1–Co2 pairs at 2.96 Å, none of the Co1–Co1 pairs at 2.98 Å, none at 3.00 Å and none of the Co2–Co2 pairs at 5.98 Å", "energy_meV_per_magnetic_atom": 40}]}, "structure": {"cell": {"a": 2.979, "c": 14.892}, "sites": [["Ti", "1a", 0, 0, 0], ["Ti", "2g", 0, 0, 0.2016], ["Ti", "2g", 0, 0, 0.404], ["Mn", "1d", 0.5, 0.5, 0.5], ["Co", "2h", 0.5, 0.5, 0.1007], ["Co", "2h", 0.5, 0.5, 0.2993]], "relaxed_in": "r²SCAN", "starting_structure": "a calculated one from the Alexandria database"}, "ground_state": {"method": "r²SCAN", "program": "dft", "energy_above_hull_meV_per_atom": 0}, "notes_on_the_results": {"notes": ["By their coarse meshes of k-points, the list's energies can be several meV off.", "The magnetic order is undecided, since the lowest states are too close to rank with confidence. One of them has opposed spins and no net moment, and the values are for another. The opposed moments on Ti are too small to count in the order's name, and over 0.5 μB they would make it ferrimagnetic.", "This is the lowest state found from 23 collinear starts. The list's distances and energies, per Co, are from rougher runs with fewer k-points, on the structure relaxed from parallel spins. With the two compared states relaxed and with the full k-points, the best other state lies 3.1 meV per Co higher. The list leaves out further states, from +37 up."]}}